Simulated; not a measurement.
{"formula": "Fe(C4H4N8)(SCN)2·2H2O", "space_group": "P-1", "property": "Seebeck coefficient against doping and temperature", "of": {"carriers": "electrons"}, "method": {"name": "Boltzmann equation at a constant relaxation time, on r²SCAN's bands with spin–orbit coupling and without rVV10", "program": "The DFT code and BoltzTraP2 26.3.1", "known_error": "In our tests on 18 doped crystals with gaps under 1 eV in r²SCAN, it missed 76 measured coefficients by 24 μV/K in the median, and nine in ten by under 100. Our checks add no k-points between the lines that a note describes, so a value can occasionally be off by several times what they show, above all where many bands cross near an edge, as in a supercell."}, "notes": ["Each mass is that of one parabolic band with as many electrons and the same conductivity or Seebeck coefficient. Those are of the electrons alone, and count the undoped crystal's own among them.", "The values without an axis are for grains of all orientations side by side. In so low a symmetry the axes are the conductivity's principal ones, which are found anew at each doping and temperature.", "While one sign of carrier conducts, the coefficient depends on how the relaxation time changes with energy, and not on its length. The second set of values has scattering in proportion to the density of states, which in doped crystals missed measurements by more, nearly always falling short, and sometimes had the wrong sign.", "The highest power factor is sought among the dopings of 10¹⁷ to 10²¹ per cm³ that give the coefficient the carriers' own sign, and leave the Fermi level within 0.5 eV of the gap.", "Doping only moves the Fermi level in the static crystal's bands, which is crude at 10²¹ per cm³. Phonon drag and polarons are left out, and whether the crystal can be so doped or so heated isn't calculated."], "caution": "Some of these results are doubtful; see the notes after them.", "structure": {"cell": {"a": 5.861, "b": 6.671, "c": 8.668, "alpha": 84.17, "beta": 82.53, "gamma": 70.99}, "sites": [["Fe", "1a", 0, 0, 0], ["C", "2i", 0.0681, 0.7643, 0.7222], ["C", "2i", 0.2396, 0.3575, 0.2497], ["C", "2i", 0.3174, 0.1649, 0.7449], ["O", "2i", 0.3054, 0.7701, 0.041], ["N", "2i", 0.0369, 0.353, 0.3462], ["N", "2i", 0.0559, 0.5608, 0.5139], ["N", "2i", 0.0624, 0.1729, 0.1467], ["N", "2i", 0.1742, 0.1158, 0.835], ["N", "2i", 0.2575, 0.249, 0.1295], ["H", "2i", 0.2295, 0.7998, 0.6717], ["H", "2i", 0.3614, 0.4392, 0.2735], ["H", "2i", 0.3279, 0.764, 0.1518], ["H", "2i", 0.4574, 0.7881, 0.9863], ["S", "2i", 0.4784, 0.7643, 0.3735]], "relaxed_in": "r²SCAN+rVV10", "starting_structure": "a measured one from the Crystallography Open Database"}, "values": {"net_doping_per_cm3": [1e+18, 1e+19, 1e+20, 1e+21], "seebeck_coefficient_microvolt_per_K": {"300 K": [-701, -503, -306, -114], "600 K": [-117, -469, -340, -135], "900 K": [-7, -55, -265, -139]}, "seebeck_coefficient_with_scattering_by_density_of_states_microvolt_per_K": {"300 K": [-633, -435, -241, -74], "600 K": [-258, -469, -314, -117], "900 K": [-104, -144, -279, -130]}, "seebeck_coefficient_by_axis_microvolt_per_K": {"best conducting": {"300 K": [-697, -499, -302, -109], "600 K": [-118, -511, -339, -132], "900 K": [124, -70, -309, -138]}, "second": {"300 K": [-714, -516, -319, -122], "600 K": [-30, -426, -344, -137], "900 K": [-108, 14, -208, -139]}, "third": {"300 K": [-694, -496, -300, -119], "600 K": [-365, -373, -342, -140], "900 K": [-186, -204, -206, -141]}}, "conductivity_over_relaxation_time_1e18_per_ohm_m_s": {"300 K": [0.0046, 0.046, 0.44, 3.5], "600 K": [0.013, 0.029, 0.26, 2.1], "900 K": [0.12, 0.12, 0.21, 1.5]}, "conductivity_over_relaxation_time_by_axis_1e18_per_ohm_m_s": {"best conducting": {"300 K": [0.0086, 0.085, 0.83, 6.3], "600 K": [0.018, 0.051, 0.46, 3.8], "900 K": [0.17, 0.17, 0.36, 2.7]}, "second": {"300 K": [0.0035, 0.034, 0.34, 2.9], "600 K": [0.015, 0.024, 0.21, 1.8], "900 K": [0.14, 0.14, 0.18, 1.2]}, "third": {"300 K": [0.0017, 0.017, 0.17, 1.2], "600 K": [0.0053, 0.012, 0.096, 0.8], "900 K": [0.046, 0.049, 0.091, 0.58]}}, "undoped_seebeck_coefficient_microvolt_per_K": {"300 K": 5, "600 K": -1, "900 K": -2}, "undoped_seebeck_coefficient_with_scattering_by_density_of_states_microvolt_per_K": {"300 K": -424, "600 K": -161, "900 K": -99}, "undoped_seebeck_coefficient_by_axis_microvolt_per_K": {"best conducting": {"300 K": 637, "600 K": 293, "900 K": 141}, "second": {"300 K": -577, "600 K": -274, "900 K": -116}, "third": {"300 K": -754, "600 K": -329, "900 K": -184}}, "undoped_conductivity_over_relaxation_time_1e18_per_ohm_m_s": {"300 K": 1.2e-05, "600 K": 0.013, "900 K": 0.12}, "undoped_conductivity_over_relaxation_time_by_axis_1e18_per_ohm_m_s": {"best conducting": {"300 K": 1.8e-05, "600 K": 0.019, "900 K": 0.17}, "second": {"300 K": 1.4e-05, "600 K": 0.014, "900 K": 0.14}, "third": {"300 K": 4.4e-06, "600 K": 0.0047, "900 K": 0.046}}, "undoped_carriers_of_each_sign_per_cm3": {"300 K": 1300000000000000.0, "600 K": 2.5e+18, "900 K": 3.5e+19}, "fermi_level_above_the_conduction_band_bottom_eV": {"300 K": [-0.15, -0.09, -0.03, 0.04], "600 K": [-0.31, -0.24, -0.13, 0.0], "900 K": [-0.31, -0.3, -0.22, -0.03]}, "conductivity_mass_in_electron_masses": {"300 K": [6.1, 6.2, 6.3, 8.1], "600 K": [11, 11, 11, 13], "900 K": [16, 16, 16, 19]}, "seebeck_mass_in_electron_masses": {"300 K": [5.0, 5.0, 5.0, 4.2], "600 K": [3.3, 3.3, 3.3, 2.6], "900 K": [null, 2.4, 2.3, 1.8]}, "highest_power_factor_over_relaxation_time_1e10_W_per_m_K2_s": {"300 K": 5.9, "600 K": 4.7, "900 K": 3.4}, "doping_at_that_power_factor_per_cm3": {"300 K": 4e+20, "600 K": 5e+20, "900 K": 5e+20}, "seebeck_coefficient_at_that_power_factor_microvolt_per_K": {"300 K": -187, "600 K": -199, "900 K": -195}, "gap_of_these_bands_eV": 0.67}, "ground_state": {"method": "r²SCAN+rVV10", "program": "dft", "energy_above_hull_meV_per_atom": 336, "magnetic_order": "none", "kind_of_order_is_decided_in_this_method": false}, "notes_on_the_results": {"notes": ["The undoped crystal's own electrons and holes change the coefficient by 10 μV/K or more up to 10¹⁹ per cm³ at 600 K and up to 10²⁰ at 900 K, and the second set's often at heavier doping and lower temperature too. Those values hang on the gap, and on giving electrons and holes the same relaxation time. r²SCAN usually makes a gap too narrow.", "The electrons are so heavy that they may hop rather than move in bands, which the calculation assumes.", "The bands have a gap of 0.67 eV, against a gap of 0.67 eV without spin–orbit coupling.", "Within 0.3 eV of their bottom, the conduction bands have minima at the zone-boundary point k = (0.5, 0.5, 0) (one valley). Here k is in the reciprocal axes of the conventional cell. Valleys with a barrier of under 15 meV between them count as one. Where two bands cross, the interpolation can make the crossing look like a valley.", "The sums count the calculated bands' states within 1.2 eV of the band edges, with BoltzTraP2's limit on the Fermi function's argument (fd._FD_XMAX) set to 60. For the second set, our script finds the mean squared velocity at each energy in bins of 0.005 meV, on up to eight randomly shifted k-meshes.", "BoltzTraP2 interpolated the bands from 841 k-points that symmetry leaves distinct, and misses further points near the edges by about 1 meV. The crystal's lattice planes lie up to 8.6 Å apart, so each k-point near a band edge was put on a line of 16 across the zone, at right angles to those planes. As a check, the sums were repeated with lines of half as many, and with a Fourier series that is smoother from one line to the next, each time with other random shifts. That changes the given tables of Seebeck coefficients and conductivities by 5% or less, with a coefficient's size taken as at least 86 μV/K and at most 500. A Seebeck mass is also null where the coefficient is under 10 μV/K in size.", "The undoped values hang on the gap, and the coefficient above all on the assumption that electrons and holes have the same relaxation time. At 300 K the two sets disagree even in its sign, so the bands alone don't settle it. At 300 K they hold only for a perfect crystal, since a real one's defects can outnumber so few carriers.", "The remaining notes are on the crystal's structure and ground state.", "Its volume ends 8% smaller than in the measured structure from which it began. The calculation leaves out thermal and zero-point expansion.", "An atom of Fe has a shortest bond of 1.90 Å, against 2.11 in the starting structure. So it may have ended in a lower spin state than the real crystal's, and then the structure, moments and gap aren't the real one's.", "With one of its ions in another spin state, the crystal lies about as low, and the real one may be in that state.", "At its size, the gap in r²SCAN+rVV10 is typically 20 to 40% too narrow, by our tests, and can be under half the real one."]}, "run_times": {"this_property": ["r²SCAN single point (29 atoms, 32 k-points): 11 s on 4 vCPUs (AMD EPYC).", "r²SCAN single point (29 atoms, 140 k-points): 12 s on 16 vCPUs (AMD EPYC).", "r²SCAN single point with band energies, 3 runs (29 atoms, 80 k-points): from 13 s (bands at 30 k-points) to 19 s (bands at 230 k-points) on 16 vCPUs (AMD EPYC), summing to 47 s.", "r²SCAN+SOC single point with band energies, 2 runs (29 atoms, 60 k-points): 36 s (bands at 71 k-points) and 56 s (bands at 135 k-points) on 16 vCPUs (AMD EPYC).", "r²SCAN+SOC single point with band energies, 3 runs (29 atoms, 60 k-points, bands at 227 k-points): 65 s to 6.2 min each on 16 vCPUs (Intel Xeon), summing to 8.4 min.", "BoltzTraP2, band interpolation and Boltzmann transport, 3 runs (29 atoms, 4 bands): from 7 s (421 irreducible k-points) to 15 s (841 irreducible k-points) on 4 vCPUs (AMD EPYC), summing to 37 s.", "BoltzTraP2, band interpolation and search for valleys (29 atoms, 4 bands, 166 irreducible k-points): 2 s on 4 vCPUs (Intel Xeon).", "Together these used 3.0 vCPU-hours."]}}